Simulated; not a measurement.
{"formula": "InSb", "space_group": "F-43m", "property": "a dopant's or impurity's charge states, levels and formation energy", "of": {"defect": "interstitial Zn"}, "series": ["Guests between the atoms in InSb (F-43m)", "Zn between the atoms in different crystals"], "results": {"r²SCAN+rVV10": {"method": {"name": "r²SCAN+rVV10 supercell at one k-point, searched from several starting structures in PBEsol, with more supplied afterwards, corrected for its size, and set against HSE06's band edges, with the energies of the states that are stable or nearly so from a larger supercell of 128 atoms at four k-points", "program": "VASP 6.6.1 for the supercells and the alignment of the band edges, and our DFT code for the host's permittivities, gap in HSE06 and competing phases, with our own scripts for the search, the relaxations and the size correction", "known_error": "As it's run here, against 10 measured levels of interstitials (all in Si or Ge), this method was 0.08 eV off on average, or 7% of the gap (18% at worst), where guessing mid-gap is 27% off. Any that it didn't find in the gap (2) count as at its edge. That passed our mark. For impurities of all sorts it missed our pass mark in Ge, since it lacked over a fifth of the levels and it often mistook the change from one guest to another: 29 levels were 24% of the gap off on average, and mostly too high. The tests of the method as it's run here weren't blind: the calculation, and our rules for which values count, were refined after results on those cases had been seen, though nothing was fitted to them. Formation energies were checked only for 8 interstitial 3d metals in Si, and were 0.43 eV (16%) from measured ones on average, and mostly too low.", "formation_energies": "They are VASP's, all lowered by 0.07 eV, which is our DFT code's difference from it on single points at a charge of +2, each with its own elements. That is because VASP's PAW files here are lighter."}, "values": {"host_band_gap_in_HSE06_eV": 0.36, "stable_charges": [2, 0], "further_charges_may_be_stable": true, "transition_levels": [{"charges": "+2/0", "above_valence_band_eV": 0.25, "below_conduction_band_eV": 0.11}], "formation_energy_with_fermi_level_at_valence_band_top_eV": {"+2": 0.87, "0": 1.37}, "formation_energy_with_fermi_level_in_mid_gap_eV": 1.23, "growth_for_these_energies": {"favours_the_defect": "most", "chemical_potentials_from_elements_at_0_K_eV": {"Zn": 0.0}, "in_equilibrium_with": ["elemental Zn"]}}, "bader_charges": {"method": "Bader's partition of r²SCAN+rVV10's density in our DFT code, on VASP's structures and spins, in units of e. They are usually much smaller than formal charges.", "by_the_cell's_charge": {"+2": {"guest": 0.37, "nearest_neighbours": [{"element": "In", "count": 3, "mean_charge": 0.53, "in_the_perfect_crystal": 0.53}, {"element": "Sb", "count": 3, "mean_charge": -0.56, "in_the_perfect_crystal": -0.53}]}, "0": {"guest": 0.33, "nearest_neighbours": [{"element": "In", "count": 1, "mean_charge": 0.31, "in_the_perfect_crystal": 0.53}, {"element": "Sb", "count": 4, "mean_charge": -0.52, "in_the_perfect_crystal": -0.53}]}}}, "second_code": {"method": "Our DFT code repeated the stable states in r²SCAN+rVV10 as single points on VASP's structures and spins, with its own PAW files and its own energies of the elements. It then searched each for a lower electronic state, with the spin free and the atoms held. The structures, the band edges, any change in a larger supercell and any hydrogen-like estimate are taken from the first calculation, so those aren't checked.", "levels_above_valence_band": {"(+2/0)": {"VASP_eV": 0.25, "dft_eV": 0.27, "difference_as_percent_of_the_gap": 5.8}}, "formation_energy_from_the_elements_in_mid_gap": {"VASP_eV": 1.3, "dft_eV": 1.23, "difference_as_percent": -5.1}, "search_by_charge": {"+2": "It found no state more than 0.05 eV lower.", "0": "It found no state more than 0.05 eV lower."}}}, "HSE06": {"method": {"name": "HSE06 supercell at one k-point, with the atoms relaxed from where r²SCAN+rVV10 left them after a search in PBEsol, and from the structures that were supplied afterwards, and corrected for its size, with r²SCAN+rVV10's changes of energy in a larger supercell of 128 atoms at four k-points", "program": "Our DFT code, after the semilocal runs in VASP 6.6.1, with our own scripts for the search, the relaxations and the size correction", "known_error": "As it's run here, against 9 measured levels of interstitials (all in Si or Ge), this method was 0.13 eV off on average, or 12% of the gap (28% at worst), where guessing mid-gap is 26% off. Any that it didn't find in the gap (2) count as at its edge. That missed our pass mark, since it lacked over a fifth of the levels. It gave no value for 1 more. For impurities of all sorts it missed our pass mark in Ge, since it lacked over a fifth of the levels and it often mistook the change from one guest to another: 30 levels were 24% of the gap off on average, and mostly too high. The tests of the method as it's run here weren't blind: the calculation, and our rules for which values count, were refined after results on those cases had been seen, though nothing was fitted to them."}, "values": {"host_band_gap_eV": 0.36, "stable_charges": [2, 1, 0], "further_charges_may_be_stable": true, "transition_levels": [{"charges": "+2/+1", "above_valence_band_eV": 0.18, "below_conduction_band_eV": 0.18, "doubt": "One of its states may have a widely spread carrier, so it is less sure"}, {"charges": "+1/0", "above_valence_band_eV": 0.35, "below_conduction_band_eV": 0.01, "doubt": "One of its states may have a widely spread carrier, so it is less sure"}]}}, "DD-RSH-CAM": {"method": {"name": "DD-RSH-CAM supercell at one k-point, with the atoms relaxed from where r²SCAN+rVV10 left them after a search in PBEsol, and from the structures that were supplied afterwards, and corrected for its size, with r²SCAN+rVV10's changes of energy in a larger supercell of 128 atoms at four k-points", "program": "Our DFT code, after the semilocal runs in VASP 6.6.1, with our own scripts for the search, the relaxations and the size correction", "known_error": "As it's run here, against 9 measured levels of interstitials (all in Si or Ge), this method was 0.23 eV off on average, or 20% of the gap (54% at worst), and mostly too high, where guessing mid-gap is 26% off. Any that it didn't find in the gap (2) count as at its edge. That missed our pass mark, since it lacked over a fifth of the levels. It gave no value for 1 more. For impurities of all sorts it missed our pass mark in Ge, since it lacked over a fifth of the levels and it often mistook the change from one guest to another: 30 levels were 23% of the gap off on average, and mostly too high. The tests of the method as it's run here weren't blind: the calculation, and our rules for which values count, were refined after results on those cases had been seen, though nothing was fitted to them."}, "values": {"host_band_gap_eV": 0.44, "stable_charges": [2, 1, 0], "further_charges_may_be_stable": true, "transition_levels": [{"charges": "+2/+1", "above_valence_band_eV": 0.17, "doubt": "One of its states may have a widely spread carrier, so it is less sure"}, {"charges": "+1/0", "above_valence_band_eV": 0.37, "below_conduction_band_eV": 0.06, "doubt": "One of its states may have a widely spread carrier, so it is less sure"}]}}}, "formation_energy_from_the_elements_in_mid_gap": {"about": "The guest comes from its element at 0 K, and any atom that it replaces returns to its own, so no compound limits their chemical potentials. The Fermi level is in the middle of HSE06's gap, and each method has its own lowest charge there. The elements have r²SCAN's structures and magnetic orders in each method, but for weak moments and moves worth under 0.05 eV, and any change that r²SCAN found in a larger supercell is added in each. Unless it's noted otherwise, the r²SCAN and rev-vdW-DF2 values are VASP's, shifted by our DFT code's difference from it on single points in r²SCAN. The HSE06 value comes from the same code and supercells as its levels, with no dispersion forces. The rev-vdW-DF2 value comes from single points in VASP on r²SCAN's structures and spins, at each charge within 0.5 eV of the lowest in r²SCAN. HSE06's and rev-vdW-DF2's formation energies haven't been checked against measurements. The charge in mid-gap is +2 in r²SCAN+rVV10, +2 in HSE06, 0 in rev-vdW-DF2.", "r²SCAN+rVV10": {"program": "VASP, shifted towards our DFT code", "charge": 2, "energy_eV": 1.23}, "HSE06": {"program": "our DFT code", "charge": 2, "energy_eV": 1.26, "by_charge_with_fermi_level_at_valence_band_top_eV": {"+2": 0.9, "+1": 1.08, "0": 1.43}}, "rev-vdW-DF2": {"program": "VASP, shifted towards our DFT code", "charge": 0, "energy_eV": 1.02}, "agreement": {"on_the_sign": "they agree", "spread_eV": 0.24, "spread_as_percent_of_the_mean_size": 21}}, "explaining_quantities": {"about": "These are for the first supercell, and the charges that came out stable, except those whose energy is only an estimate. Each functional relaxes from the last one's structure, and stops once it's predicted to gain under 8 meV more (16 in r²SCAN, after its first step), so distances may be a few hundredths of an Å off its own minimum, or still the last one's. One k-point can split bonds that should be equal, by as much as 6% for a soft centre in a narrow gap, and so a splitting of that size doesn't show a real distortion. A guest's move off its site may be false too. Orbitals are Kohn–Sham ones at the supercell's one k-point, which misses the band edges, and count from that functional's own valence-band top with no correction for the cell's charge, so they aren't transition levels. The nearest atoms needn't all be bonded.", "host_band_edges_on_r²SCAN+rVV10's_structure_with_the_mean_potentials_aligned": {"r²SCAN+rVV10": {"valence_band_top_eV": 0.0, "conduction_band_bottom_eV": 0.11}, "HSE06": {"valence_band_top_eV": -0.2, "conduction_band_bottom_eV": 0.16}}, "host_static_permittivity_in_HSE06_principal_values": [16.0, 16.0, 16.0], "r²SCAN+rVV10": {"moments_and_shares": "within VASP's atomic spheres", "by_charge": {"+2": {"no_atom_moved_in_this_functional": true, "nearest_atoms_Å": {"Sb": [2.68, 2.71, 2.71], "In": [2.96, 2.98, 3.04]}, "largest_move_of_a_host_atom_Å": 0.19, "the_cell's_moment_μB": 0, "highest_filled_orbital": {"eV": -0.17, "percent_on_the_guest": 0}, "lowest_empty_orbital": {"eV": 0.62, "percent_on_the_guest": 22}}, "0": {"no_atom_moved_in_this_functional": true, "nearest_atoms_Å": {"Sb": [2.58, 2.75, 2.76, 2.77], "In": [2.84]}, "largest_move_of_a_host_atom_Å": 2.69, "the_cell's_moment_μB": 0, "highest_filled_orbital": {"eV": -0.09, "percent_on_the_guest": 3}, "lowest_empty_orbital": {"eV": 1.14, "percent_on_the_guest": 1}}}}, "HSE06": {"moments_and_shares": "Hirshfeld's and Voronoi's, in our DFT code", "by_charge": {"+2": {"no_atom_moved_in_this_functional": true, "nearest_atoms_Å": {"Sb": [2.68, 2.71, 2.71], "In": [2.96, 2.98, 3.04]}, "largest_move_of_a_host_atom_Å": 0.19, "the_cell's_moment_μB": 0, "highest_filled_orbital": {"eV": -0.22, "percent_on_the_guest": 0}, "lowest_empty_orbital": {"eV": 0.97, "percent_on_the_guest": 19}}, "+1": {"no_atom_moved_in_this_functional": true, "nearest_atoms_Å": {"Sb": [2.79, 2.79, 2.86, 2.89], "In": [3.28, 3.32, 3.32, 3.33, 3.34, 3.36]}, "largest_move_of_a_host_atom_Å": 0.09, "the_cell's_moment_μB": 1, "moment_on_the_guest_μB": 0.23, "highest_filled_orbital": {"eV": 0.33, "percent_on_the_guest": 22}, "lowest_empty_orbital": {"eV": 0.79, "percent_on_the_guest": 22}}, "0": {"nearest_atoms_Å": {"Sb": [2.6, 2.77, 2.78, 2.79], "In": [2.84]}, "largest_move_of_a_host_atom_Å": 2.69, "the_cell's_moment_μB": 0, "highest_filled_orbital": {"eV": -0.04, "percent_on_the_guest": 3}, "lowest_empty_orbital": {"eV": 1.47, "percent_on_the_guest": 1}}}}, "DD-RSH-CAM": {"moments_and_shares": "Hirshfeld's and Voronoi's, in our DFT code", "by_charge": {"+2": {"nearest_atoms_Å": {"Sb": [2.7, 2.72, 2.73], "In": [2.99, 3.0, 3.04]}, "largest_move_of_a_host_atom_Å": 0.19, "the_cell's_moment_μB": 0, "highest_filled_orbital": {"eV": -0.2, "percent_on_the_guest": 0}, "lowest_empty_orbital": {"eV": 0.98, "percent_on_the_guest": 20}}, "+1": {"nearest_atoms_Å": {"Sb": [2.8, 2.81, 2.87, 2.9], "In": [3.28, 3.32, 3.32, 3.33, 3.34, 3.36]}, "largest_move_of_a_host_atom_Å": 0.09, "the_cell's_moment_μB": 1, "moment_on_the_guest_μB": 0.23, "highest_filled_orbital": {"eV": 0.39, "percent_on_the_guest": 22}, "lowest_empty_orbital": {"eV": 0.87, "percent_on_the_guest": 22}}, "0": {"nearest_atoms_Å": {"Sb": [2.61, 2.77, 2.78, 2.8], "In": [2.85]}, "largest_move_of_a_host_atom_Å": 2.69, "the_cell's_moment_μB": 0, "highest_filled_orbital": {"eV": -0.02, "percent_on_the_guest": 3}, "lowest_empty_orbital": {"eV": 1.49, "percent_on_the_guest": 1}}}}}, "structure": {"host": {"relaxed_in": "r²SCAN+rVV10", "relaxed_by": "our DFT code", "cell": {"a": 6.521}, "sites": [["In", "4a", 0, 0, 0], ["Sb", "4c", 0.25, 0.25, 0.25]], "starting_structure": "a measured one from the Crystallography Open Database"}, "defect_in_r²SCAN+rVV10": {"supercell_vectors_Å": [[9.781, 0.0, -9.781], [0.0, 9.781, -9.781], [9.781, 9.781, 0.0]], "the_16_nearest_atoms_from_the_guest_by_charge_Å": {"+2": [["Sb", 1.11, 2.19, -1.09], ["Sb", 1.05, -1.13, 2.22], ["Sb", -2.24, -1.11, -1.05], ["In", -0.61, 0.58, -2.84], ["In", 2.86, 0.56, 0.62], ["In", -0.64, -2.9, 0.62], ["Sb", -2.19, 2.16, 2.19], ["In", -0.56, 3.8, 0.59], ["In", -0.59, 0.54, 3.85], ["In", -3.87, 0.57, 0.59], ["Sb", 1.05, -1.12, -4.34], ["Sb", 4.34, -1.13, -1.06], ["In", 2.64, -2.71, -2.64], ["Sb", 1.03, -4.39, -1.05], ["Sb", -2.3, 2.23, -4.33], ["Sb", 4.34, 2.23, 2.3]], "0": [["Sb", -1.51, -1.45, 1.51], ["Sb", 1.59, 1.64, 1.53], ["Sb", -1.53, 1.65, -1.59], ["Sb", 1.64, -1.52, -1.64], ["In", 1.63, 1.63, -1.65], ["In", 0.08, -3.09, 3.15], ["In", -3.15, -3.09, -0.08], ["In", -3.13, 0.14, 3.14], ["In", 0.08, -3.15, -3.33], ["In", -3.17, 0.13, -3.31], ["In", 3.34, -3.15, -0.07], ["In", 3.32, 0.12, 3.17], ["In", -3.18, 3.36, -0.06], ["In", 0.07, 3.35, 3.19], ["In", 3.39, 3.41, 0.09], ["In", -0.09, 3.43, -3.4]]}}}, "notes": {"on all the methods": ["Charges from +2 to 0 were calculated, in a supercell of 54 atoms whose images lie 13.8 Å apart. There, at one mean-value k-point, away from Γ, VASP relaxed 34 defect structures with PBEsol, and then, with r²SCAN+rVV10, the best at each charge that the defect held. A relaxation stops, often at its first step in the second functional, once it is predicted to gain under 4 meV more in the first or 8 meV in the second (16 after its first step), and that gain is counted. One that runs out of steps may have up to 50 meV left. The size correction (after Kumagai and Oba) uses a static permittivity of 16.0, from our DFT code's perturbation theory with HSE06. That permittivity may not be converged. Of the structures in PBEsol, 24 began from random places, at charges of +2 and 0, and four of these came to no usable end. Where PBEsol left other forms near the best there, the lowest few were relaxed in r²SCAN+rVV10 too. Last, one in PBEsol began from the best structure of a nearby charge. That stage found no clearly lower state that is counted. Since the first supercell's size can decide between close structures, one more of them, at a charge of +2, was relaxed in r²SCAN+rVV10 in a larger one too. No clearly lower state came of that. After all that, two more structures were supplied, since other runs of ours suggested a lower state or a further stable charge. At +1 and 0 there were two that we had reached by relaxations, at this charge or others, from a starting structure with the guest in a host atom's place and that atom beside it. Each was relaxed in r²SCAN+rVV10 in the first supercell and, if it was sound there, in the larger one, which decides. That lowered r²SCAN+rVV10's own state by 0.23 eV at 0. At +1 it came to no usable end in r²SCAN+rVV10. Each form that we had reached so was also tried in PBEsol at any nearby charge where it seemed promising, and only the best were supplied.", "But for what was supplied, only its likeliest places and some random ones were calculated, so a lower one may have been missed.", "A guest that takes a host atom's site, and leaves that atom between the others, can count as this defect too, but the search often misses such forms. The values aren't compared with those of the two as separate defects, which may cost less.", "At a charge of 0 it has in effect taken one In's site in the first supercell, so the atom without a site is the host's.", "Only the nearest neighbours are listed, so longer bonds may be left out.", "Every value leaves out spin–orbit coupling.", "The host was relaxed with its symmetry kept. On a coarser k-mesh that both codes took, VASP's gap with the supercell's PAW files differs from our DFT code's in HSE06 by +0.021 eV (+5.8%), and in DD-RSH-CAM by +0.098 eV (+22.5%). The conduction-band bottom is set by our DFT code's gap, so depths below it from VASP's cells would change by as much against VASP's own.", "DD-RSH-CAM's share of exact exchange comes from the electronic permittivity in HSE06, since r²SCAN nearly closes the gap, and wasn't made self-consistent. Fitted to the screening in the random-phase approximation on r²SCAN's bands, its inverse range is 1.12 Å⁻¹.", "Spin–orbit coupling closes the host's gap in r²SCAN, or nearly does, and may invert its bands, so that gap's change may understate how far the edges move.", "The search can still miss a lower structure. In 91 settled defects of a random sample, twelve further random starting structures at each charge that they held lowered the least energy at some Fermi level by over 0.1 eV in 11, in r²SCAN's first supercell. The median of those falls was 0.4 eV (17% of the gap), and the largest 1.9 eV. Counting unstable charges too, 27 of 424 states fell by over 0.1 eV. This record's values include no such further random structures.", "To scale any error here, 0.1 eV is 28% of this crystal's gap in HSE06. The tests and other runs of ours that the methods' notes cite mostly used earlier builds of the programs."], "on r²SCAN+rVV10": ["Aligned by the mean electrostatic potential, HSE06's valence-band top lies 0.20 eV below r²SCAN+rVV10's, and its conduction-band bottom 0.05 eV above r²SCAN+rVV10's, whose gap is 0.11 eV with the supercell's settings. Spin–orbit coupling is left out, and may narrow that gap by up to a few tenths of an eV. Unless it is said below, a deep level stays put while those edges move, so its depth changes by that edge's shift.", "With r²SCAN+rVV10, VASP also relaxed the states that are stable or nearly so in a larger supercell, of 128 atoms whose images lie 18.4 Å apart, and corrected them likewise. That changed their energies by +0.05 eV at +2 and +0.01 eV at 0. In that cell they and the perfect crystal were last relaxed with four k-points in place of one, which by itself changed their energies by up to 0.03 eV. The results include those changes, while the structures are the first cell's. Any other charge takes the change of the nearest one that was repeated. Counting from the valence-band top, the first cell alone gave (+2/0) at 0.27 eV.", "The level (+2/0) takes more than one electron at once (negative U), and there the charge +1 lies 0.10 eV higher by a hydrogen-like estimate.", "At a charge of +2, it has 3 Sb at 2.68 to 2.71 Å and 3 In at 2.96 to 3.04 Å. At a charge of 0, it has 4 Sb at 2.58 to 2.77 Å and 1 In at 2.84 Å, and one In atom has moved 2.7 Å away from it.", "No run was made at a negative charge, since the search stops where PBEsol shows no level of the defect's own for more electrons, so such a state isn't ruled out. That near the valence-band top, and at so high a charge, (+2/0) may not lie in the gap at all, given the error of the correction for the cell's size.", "The chemical potentials rest on energies at 0 K in r²SCAN+rVV10, by our DFT code, of the elements, the host and any competing phases, each relaxed within its symmetry and searched for lower magnetic states in small cells. Those phases were picked from lists of known and predicted crystals by earlier calculations and learned potentials' estimates, so one may have been missed. Unmeasured cells that seem to be only the host with a little of the guest weren't counted."], "on HSE06": ["Our DFT code then relaxed the perfect cell and five of the defect's structures in HSE06, on the same lattice but without dispersion forces. The perfect cell's atoms hardly moved. The valence-band top is the perfect cell's highest level, moved by HSE06's step from its k-point to the true top, and the gap of 0.4 eV is HSE06's by our DFT code. Spin–orbit coupling is left out, and may narrow that gap by up to a few tenths of an eV.", "A carrier that is widely spread in r²SCAN isn't shown to be localised in the hybrid. Such an electron's level is less sure.", "At each structure's end our DFT code searched for a lower electronic state, with the net spin free. The atoms were held in that search, so it can miss a state that is lower only once they have moved. For the states that count it found none more than 0.03 eV lower.", "Last, this hybrid relaxed the defect straight from each supplied structure. At 0 that gave the state that counts, whose gain on relaxing is from there. At +1 that came to no usable end.", "With r²SCAN+rVV10, VASP also relaxed the states that are stable or nearly so in a larger supercell, of 128 atoms whose images lie 18.4 Å apart, and corrected them likewise. That changed their energies by +0.05 eV at +2 and +0.01 eV at 0. In that cell they and the perfect crystal were last relaxed with four k-points in place of one, which by itself changed their energies by up to 0.03 eV. HSE06 wasn't run in that cell, and its energies at those charges are given the same changes. Any other charge takes the change of the nearest one that was repeated.", "As the Fermi level rises through the gap, the defect's charge goes from +2 to +1, then 0. (+2/+1) lies 0.18 eV above the valence-band top and 0.18 eV below the conduction-band bottom. (+1/0) lies 0.35 eV above the valence-band top and 0.01 eV below the conduction-band bottom. No negative state was found to be stable in the gap.", "Counting from the valence-band top, the study from r²SCAN+rVV10's energies, in the same gap, has (+2/0) at 0.25 eV.", "At a charge of +2, it has 3 Sb at 2.68 to 2.71 Å and 3 In at 2.96 to 3.04 Å. At a charge of +1, with one unpaired electron, it has 4 Sb at 2.79 to 2.89 Å and 6 In at 3.28 to 3.36 Å. At a charge of 0, it has 4 Sb at 2.60 to 2.79 Å and 1 In at 2.84 Å, and one In atom has moved 2.7 Å away from it.", "The defect's own relaxation in HSE06 gained 0.00 eV at +2, 0.00 eV at +1 and 0.01 eV at 0.", "The following capture's numbers are only for information, and aren't settled, since a carrier has a wide orbital, which so small a cell confines. At a charge of +1 the defect can capture a hole from the valence-band top, which frees 0.18 eV. Its luminescence isn't settled, since too much of its relaxation depends on how the final state lies in the supercell, so these numbers are only for information. The atoms then move, by 9.0 amu^½ Å in mass-weighted distance, and give 0.06 eV to phonons, so the emission peaks at 0.12 eV. Of that relaxation, 0.05 eV is the correction for the cell's size, mostly for the ions' polarisation beyond it. The motion and its forces are only those within the cell. They relax too little within the cell for the phonons' energy to be told from noise, but by a classical estimate the band is 0.13 eV wide at half its height at 300 K. The two states' parabolas cross 0.07 eV up, which is the classical barrier to capture without light. Any error in HSE06's gap passes into these energies. The two charges' structures weren't found in matching places and orientations, and copies that are alike in the crystal can differ in energy in this supercell at its one k-point. So the final state was relaxed again from its copy nearest the initial structure, and ended 0.06 eV lower. The relaxation above is to the state as first found, and is unsure by at least that difference, which is 105% of it.", "No run was made at a negative charge, since the search stops where PBEsol shows no level of the defect's own for more electrons, so such a state isn't ruled out. That near the valence-band top, and at so high a charge, (+2/+1) may not lie in the gap at all, given the error of the correction for the cell's size.", "The charge +1 is stable by only 0.08 eV, which is within this method's error, so it may not be stable at all."], "on DD-RSH-CAM": ["Our DFT code then relaxed the perfect cell and five of the defect's structures in DD-RSH-CAM, on the same lattice but without dispersion forces. The perfect cell's atoms hardly moved. The valence-band top is the perfect cell's highest level, moved by DD-RSH-CAM's step from its k-point to the true top, and the gap of 0.4 eV is DD-RSH-CAM's by our DFT code. Spin–orbit coupling is left out, and may narrow that gap by up to a few tenths of an eV. DD-RSH-CAM's share of exact exchange falls from 100% at short range to 7% at long range, which is the inverse of the crystal's electronic permittivity, and is half way between at 0.4 Å.", "A carrier that is widely spread in r²SCAN isn't shown to be localised in the hybrid. Such an electron's level is less sure.", "At each structure's end our DFT code searched for a lower electronic state, with the net spin free. The atoms were held in that search, so it can miss a state that is lower only once they have moved. For the states that count it found none more than 0.03 eV lower.", "Last, this hybrid relaxed the defect straight from each supplied structure. At 0 that gave the state that counts, whose gain on relaxing is from there. At +1 that came to no usable end.", "With r²SCAN+rVV10, VASP also relaxed the states that are stable or nearly so in a larger supercell, of 128 atoms whose images lie 18.4 Å apart, and corrected them likewise. That changed their energies by +0.05 eV at +2 and +0.01 eV at 0. In that cell they and the perfect crystal were last relaxed with four k-points in place of one, which by itself changed their energies by up to 0.03 eV. DD-RSH-CAM wasn't run in that cell, and its energies at those charges are given the same changes. Any other charge takes the change of the nearest one that was repeated.", "As the Fermi level rises through the gap, the defect's charge goes from +2 to +1, then 0. (+2/+1) lies 0.17 eV above the valence-band top and 0.26 eV below the conduction-band bottom. (+1/0) lies 0.37 eV above the valence-band top and 0.06 eV below the conduction-band bottom. No negative state was found to be stable in the gap.", "Counting from the valence-band top, the study from r²SCAN+rVV10's energies, in HSE06's gap of 0.4 eV, has (+2/0) at 0.25 eV. That puts (+2/0) 0.11 eV below HSE06's conduction-band bottom.", "At a charge of +2, it has 3 Sb at 2.70 to 2.73 Å and 3 In at 2.99 to 3.04 Å. At a charge of +1, with one unpaired electron, it has 4 Sb at 2.80 to 2.90 Å and 6 In at 3.28 to 3.36 Å. At a charge of 0, it has 4 Sb at 2.61 to 2.80 Å and 1 In at 2.85 Å, and one In atom has moved 2.7 Å away from it.", "The defect's own relaxation in DD-RSH-CAM gained 0.02 eV at +2, 0.01 eV at +1 and 0.02 eV at 0.", "The following capture's numbers are only for information, and aren't settled, since a carrier has a wide orbital, which so small a cell confines. At a charge of +2 the defect can capture an electron from the conduction-band bottom, which frees 0.26 eV. The atoms then move, by 9.0 amu^½ Å in mass-weighted distance, and give 0.49 eV to phonons, which is more than that, so it gives off no light. By the forces that set off that motion, the phonons' mean energy is 7 meV, and so the Huang–Rhys factor is 65. The two states' parabolas cross 0.03 eV up, which is the classical barrier to capture without light. Any error in DD-RSH-CAM's gap passes into these energies.", "No run was made at a negative charge, since the search stops where PBEsol shows no level of the defect's own for more electrons, so such a state isn't ruled out. That near the valence-band top, and at so high a charge, (+2/+1) may not lie in the gap at all, given the error of the correction for the cell's size.", "The charge +1 is stable by only 0.10 eV, which is within this method's error, so it may not be stable at all."]}, "run_times": ["HSE06 single point, with a search for lower states, in our DFT code, 2 runs (54 to 55 atoms): 195 to 238 s each on 8 vCPUs (AMD EPYC, Intel Xeon).", "HSE06 relaxation, with a search for lower states, in our DFT code, 5 runs (54 to 55 atoms): 96 to 586 s each on 8 vCPUs (AMD EPYC, Intel Xeon).", "HSE06 band edges of the host in our DFT code (2 atoms): 6 s on 16 vCPUs (AMD EPYC).", "DD-RSH-CAM single point, with a search for lower states, in our DFT code, 2 runs (54 to 55 atoms): 255 to 314 s each on 8 vCPUs (AMD EPYC).", "DD-RSH-CAM relaxation, with a search for lower states, in our DFT code, 4 runs (54 to 55 atoms): 141 to 1,222 s each on 8 vCPUs (AMD EPYC, Intel Xeon).", "DD-RSH-CAM band edges of the host in our DFT code (2 atoms): 6 s on 16 vCPUs (AMD EPYC).", "HSE06 relaxation, with a search for lower states, in our DFT code, 2 runs (55 atoms): 20 to 30 s each on one H100.", "DD-RSH-CAM relaxation, with a search for lower states, in our DFT code, 2 runs (55 atoms): 19 to 23 s each on one H100.", "HSE06 single point of a reference in our DFT code (2 atoms): 15 s on 8 vCPUs (AMD EPYC).", "r²SCAN+rVV10 single point, with a search for lower states, in our DFT code, 3 runs (54 to 55 atoms): 46 to 75 s each on 8 vCPUs (AMD EPYC).", "r²SCAN+rVV10 single point of a reference in our DFT code (2 atoms): 6 s on 8 vCPUs (AMD EPYC)."]}